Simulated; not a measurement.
{"formula": "Ca3Au4In7", "space_group": "C2/m", "property": "orbital make-up of the electronic states", "method": {"name": "r²SCAN, with Löwdin's projections of the states", "program": "our DFT code", "known_error": "In our tests on 61 crystals, our DFT code and VASP agreed within 0.05 eV on a centre and 1 point on a share nine times in ten, but another choice of orbitals often changes a share by 10 to 60% of itself, and typically moves a centre by 0.1 eV, or by 0.3 for an early metal's d and 0.7 for a metal's p."}, "notes": ["Our DFT code projects the states on free atoms' orbitals, made orthogonal by Löwdin's method, and our own script averages over energy, so counts and shares are approximate.", "A shell's centre is the mean energy of the middle 80% of its filled states, over all its element's atoms, and its marks are the means around their 10% and 90% points. Its count includes its share of the bonds, so a formally empty shell has one too.", "Energies are from the Fermi level, and states are counted down to −12 eV, or −17 for In 5s and In 5p. A shell may have gaps between its marks, so its centre is a mean and needn't be a level. Weight in a distant band can pull a mark far out, and the centre too.", "Densities of states are of both spins, and are converged to about 5%, except beside narrow peaks and in dips. Those at the Fermi level are averaged over about 0.1 eV, so beside a steep edge they take in its tail.", "The rest of the states lies in shells that aren't named, such as most elements' outer s, or in no orbital, as between the atoms. Most metals' empty p shells aren't projected on, so their neighbours' counts and shares take in part of that weight.", "The empty d shell of Ca is projected on for the shares, and not for the counts.", "The d shell of Ca is wide enough to take in part of the neighbours' states, so its weight at the Fermi level can be too high.", "These states are calculated without spin–orbit coupling, which would split Au 5d and In 5p."], "structure": {"cell": {"a": 17.053, "b": 4.531, "c": 10.537, "beta": 125.56}, "sites": [["Ca", "2a", 0, 0, 0], ["Ca", "4i", 0.3054, 0, 0.2986], ["Au", "4i", 0.1221, 0, 0.8379], ["Au", "4i", 0.3401, 0, 0.7337], ["In", "2c", 0, 0, 0.5], ["In", "4i", 0.1603, 0, 0.4269], ["In", "4i", 0.322, 0, 0.974], ["In", "4i", 0.4934, 0, 0.7035]], "relaxed_in": "r²SCAN", "starting_structure": "a calculated one from the Alexandria database"}, "values": {"filled_shells": {"Au 5d": {"electrons_per_atom": 9.6, "centre_eV": -5.06, "lower_mark_eV": -5.9, "upper_mark_eV": -4.1}, "In 5s": {"electrons_per_atom": 1.3, "centre_eV": -5.67, "lower_mark_eV": -8.7, "upper_mark_eV": -1.5}, "In 5p": {"electrons_per_atom": 2.4, "centre_eV": -3.12, "lower_mark_eV": -7.2, "upper_mark_eV": -0.5}}, "states_at_the_fermi_level_per_eV_per_atom": 0.36, "mean_states_per_eV_per_atom_in_ranges_from_the_fermi_level": {"−1.5 to 0 eV": 0.4, "−0.3 to 0 eV": 0.34, "0 to 0.3 eV": 0.38, "0 to 1.5 eV": 0.37}, "shares_at_the_fermi_level_percent": {"In 5p": 52, "Ca 3d": 22, "In 5s": 9, "Au 5d": 5, "the rest": 12}, "states_at_the_fermi_level_per_eV_per_atom_of_its_element": {"Ca 3d": 0.37, "Au 5d": 0.068, "In 5s": 0.064, "In 5p": 0.37}}, "ground_state": {"method": "r²SCAN", "program": "our DFT code", "energy_above_hull_meV_per_atom": 21, "magnetic_order": "none"}, "notes_on_the_results": {"notes": ["Within 1.5 eV of the Fermi level the density of states, per eV and atom and averaged over about 0.1 eV, is highest (0.44) at −0.50 eV. Within 1.5 eV of the Fermi level it is lowest (0.32) at the upper end of that range."]}, "run_times": {"this_property": ["Our DFT code, r²SCAN single point with density of states, 2 runs (14 atoms, 9×9×9 k-mesh, 16×16×16 k-mesh for the density of states): 3.5 to 4.0 min each on 16 vCPUs (AMD EPYC).", "Of these, the runs added for the analysis of the shells (methods run: r²SCAN) used 56 vCPU-minutes.", "Of these, the runs added for the analysis of the Fermi level (methods run: r²SCAN) used 63 vCPU-minutes.", "A calculation may also rest on runs that weren't added for it."]}}